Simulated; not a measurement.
{"formula": "Ti3In2Ga", "space_group": "Cmmm", "property": "relaxed structure and formation energy", "method": {"name": "r²SCAN", "program": "dft", "known_error": "On alloys and other crystals with few anions or none in our tests, it missed measured formation enthalpies by 0.05 eV per atom and volumes by 1.5% on average. Its competing phases and elements may have used any of our builds. Put on one zero, their energies agreed within 0.13 meV per atom in nine of ten, but about one magnetic run in fifty ended in another state."}, "notes": ["A learned potential took the relaxation's first steps, and DFT finished it. No distortion of lower symmetry was looked for, except any that an order of spins or orbitals brings, so the crystal may be unstable against one.", "The hull is built from a list of measured and predicted phases of these elements, in the same method. Most of those were relaxed by a learned potential and then loosely by DFT, which in a few left the potential's cell as it was.", "In our tests the cohesive energies of 22 transition metals missed by 0.4 eV per atom on average, and a compound carries its elements' errors in proportion.", "The states at the Fermi level are averaged over about 0.1 eV.", "A label such as Ti1 counts that element's sites, in the structure's order.", "The formation energy is relative to ω-Ti (lower in r²SCAN than its usual form), tetragonal In and α-Ga.", "Our list of phases has no other structure of this formula, so none was compared.", "r²SCAN can give a metal moments that are too large, or that the real one lacks, and can choose the wrong order."], "structure": {"cell": {"a": 4.127, "b": 12.311, "c": 4.23}, "sites": [["Ti", "2a", 0, 0, 0], ["Ti", "4i", 0, 0.337, 0], ["In", "4j", 0, 0.1633, 0.5], ["Ga", "2c", 0.5, 0, 0.5]], "relaxed_in": "r²SCAN", "before_relaxation": {"source": "a calculated one from the Alexandria database", "space_group": "Cmmm", "cell": {"a": 4.163, "b": 12.411, "c": 4.194}, "sites": [["Ti", "2a", 0, 0, 0], ["Ti", "4i", 0, 0.3382, 0], ["In", "4j", 0, 0.1639, 0.5], ["Ga", "2c", 0.5, 0, 0.5]]}}, "values": {"formation_energy_eV_per_atom": -0.322, "energy_above_hull_meV_per_atom": 47, "cohesive_energy_eV_per_atom": 3.94, "band_gap_eV": 0.0, "states_at_fermi_level_per_eV_per_atom": 0.52, "unenhanced_sommerfeld_coefficient_mJ_per_K2_per_mol_of_atoms": 1.24, "density_g_per_cm3": 6.85, "volume_Å3_per_atom": 17.91, "magnetic_order": "antiferromagnetic", "kind_of_order_is_decided_in_this_method": true, "net_moment_μB_per_formula_unit": 0.0, "dimensions_of_bonding": 3, "is_polar": false, "nearest_neighbours_Å": {"In–Ga": 2.88, "Ti–Ti": 2.88}, "neighbours": {"Ti1": "4 Ti at 2.88 Å, 4 In at 2.92 Å and 4 Ga at 2.95 Å [cuboctahedron]", "Ti2": "4 Ti (2 at 2.88 and 2 at 2.97 Å), 2 Ga at 2.92 Å and 6 In (4 at 2.95 and 2 at 3.01 Å) [cuboctahedron]", "In": "2 Ga at 2.88 Å, 8 Ti (2 at 2.92, 4 at 2.95 and 2 at 3.01 Å) and 2 In at 2.97 Å [cuboctahedron]", "Ga": "4 In at 2.88 Å and 8 Ti (4 at 2.92 and 4 at 2.95 Å) [cuboctahedron]"}, "lowest_mixture_of_other_formulas": [{"formula": "Ti5Ga3", "space_group": "I4/mcm", "share_of_atoms": 0.444, "formation_energy_eV_per_atom": -0.507, "structure_is_from": "the Materials Project"}, {"formula": "TiIn", "space_group": "P4/mmm", "share_of_atoms": 0.296, "formation_energy_eV_per_atom": -0.263, "structure_is_from": "the Materials Project"}, {"formula": "Ti2In5", "space_group": "P4/mbm", "share_of_atoms": 0.259, "formation_energy_eV_per_atom": -0.251, "structure_is_from": "the Materials Project"}], "energy_above_that_mixture_meV_per_atom": 47}, "run_times": {"relaxation_and_ground_state": ["The learned potential PET-MAD, first guess at the structure, which DFT may not use (6 atoms): 13 s on 4 vCPUs (AMD EPYC).", "r²SCAN single point, 10 runs: from 6 s (6 atoms, 288 k-points, light settings) to 71 s (6 atoms, 768 k-points, spin-polarised) on 4 vCPUs, summing to 4.9 min.", "r²SCAN single point, 5 runs (spin-polarised): from 11 s (12 atoms, 144 k-points, light settings) to 32 s (24 atoms, 72 k-points, light settings) on 16 vCPUs (AMD EPYC), summing to 92 s.", "r²SCAN relaxation, 6 runs (spin-polarised): from 12 s (6 atoms, 324 k-points, 5 steps) to 25 s (12 atoms, 192 k-points, 6 steps) on 16 vCPUs (AMD EPYC), summing to 97 s.", "r²SCAN single point (12 atoms, 144 k-points, spin-polarised, light settings): 97 s on 4 vCPUs (AMD EPYC).", "r²SCAN single point, 2 runs (12 atoms, spin-polarised): 4.6 min (384 k-points) and 8.6 min (400 k-points) on 16 vCPUs (AMD EPYC).", "r²SCAN relaxation (12 atoms, 192 k-points, spin-polarised, 5 steps): 6.4 min on 16 vCPUs (AMD EPYC).", "r²SCAN single point with band energies (12 atoms, 384 k-points, bands at 187 k-points, spin-polarised): 30 s on 16 vCPUs (AMD EPYC).", "Together these used 6.6 vCPU-hours."]}}